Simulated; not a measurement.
{"formula": "Na2CaZrSi2O7F2", "space_group": "P2_1/c", "property": "point defect", "of": {"defect": "La on Ca's site"}, "method": {"name": "HSE06 supercell at one k-point, with the atoms held where r²SCAN left them after a search in PBEsol, and corrected for its size", "program": "VASP 6.6.1, with our DFT code for the band gap and the permittivities, and pydefect 0.10.1 for the correction"}, "notes": ["Charges from +1 to −1 were calculated, in a supercell of 120 atoms whose images lie 12.4 Å apart. There, at one mean-value k-point, away from Γ, VASP relaxed ten defect structures with PBEsol, and then, with r²SCAN, the best at each charge that the defect held. A relaxation stops, often at its first step in the second functional, once it is predicted to gain under 4 meV more in the first or 8 meV in the second, and that gain is counted. One that runs out of steps may have up to 50 meV left. The size correction (after Kumagai and Oba) uses a static permittivity of 7.4 to 13.1 by axis.", "Only the nearest neighbours are listed, so longer bonds may be left out.", "The remaining notes are on the crystal's structure and ground state.", "The gap in r²SCAN is typically 20 to 30% too narrow, by our tests."], "caution": "Some of these results are doubtful; see the notes after them.", "structure": {"cell": {"a": 7.276, "b": 10.495, "c": 10.018, "beta": 89.93}, "sites": [["Na", "4e", 0.1139, 0.0743, 0.1182], ["Na", "4e", 0.3721, 0.5648, 0.3781], ["Ca", "4e", 0.1278, 0.7017, 0.1076], ["Zr", "4e", 0.3735, 0.197, 0.3892], ["Si", "4e", 0.097, 0.1193, 0.6697], ["Si", "4e", 0.3457, 0.6203, 0.8345], ["O", "4e", 0.1253, 0.6507, 0.8382], ["O", "4e", 0.1343, 0.5194, 0.226], ["O", "4e", 0.1625, 0.143, 0.5156], ["O", "4e", 0.1666, 0.2363, 0.7648], ["O", "4e", 0.381, 0.0245, 0.2861], ["O", "4e", 0.4126, 0.6464, 0.9859], ["O", "4e", 0.4221, 0.7285, 0.7333], ["F", "4e", 0.1331, 0.611, 0.5168], ["F", "4e", 0.3742, 0.1267, 0.9879]], "relaxed_in": "r²SCAN", "starting_structure": "a measured one from the Crystallography Open Database"}, "values": {"host_band_gap_eV": 6.73, "stable_charges": [1, 0], "further_charges_may_be_stable": true, "transition_levels": [{"charges": "+1/0", "above_valence_band_eV": 6.09, "below_conduction_band_eV": 0.64}]}, "ground_state": {"method": "r²SCAN", "program": "our DFT code", "energy_above_hull_meV_per_atom": 0, "magnetic_order": "none"}, "notes_on_the_results": {"notes": ["VASP then ran HSE06 on two of the defect's structures and on the perfect cell, with the atoms held. Those are the states that were stable in r²SCAN or might become so, with any other spin that lay lowest in PBEsol but that neither of the two could hold, and the hybrid hasn't tested any other charge. The valence-band top is the perfect cell's highest level, moved by r²SCAN's step from its k-point to the true top, and the gap of 6.7 eV is HSE06's by our DFT code.", "As the Fermi level rises through the gap, the defect's charge goes from +1 to 0. (+1/0) lies 6.09 eV above the valence-band top and 0.64 eV below the conduction-band bottom. No negative state was found to be stable in the gap (but no starting structure put a second electron into the first one's distortion).", "Counting from the valence-band top, the study from r²SCAN's energies, in the same gap, has (+1/0) at 5.21 eV. That study's energy at a charge of 0 isn't plain r²SCAN's, whose self-interaction tends to spread a carrier. The trapped electron's energy is taken from its orbital, as calculated in the same structure without that carrier.", "At a charge of +1, it has 1 F at 2.28 Å and 7 O at 2.31 to 2.64 Å, where Ca had 1 F at 2.17 Å and 7 O at 2.25 to 2.78 Å. At a charge of 0, with one unpaired electron and 90% of the atoms' spin on one Zr, it has 1 F at 2.29 Å and 7 O at 2.32 to 2.72 Å, where Ca had 1 F at 2.17 Å and 7 O at 2.25 to 2.78 Å.", "With self-interaction taken out, the study in r²SCAN traps an electron 1.53 eV from the conduction-band bottom, at a charge of 0. Methods can differ by half an eV or more on such a carrier, even on one structure.", "Where La has a partly filled d or f shell, its levels are less sure, since its structures and spins come from semilocal functionals, and a hybrid too can misplace such a shell. At a charge of −1 the extra electrons spread widely from each of the search's usual starting structures that settled in PBEsol, whose conduction band lies too low. So four distorted starting structures were relaxed again at a k-point where that band lies 0.08 eV higher. None gave a settled structure with those electrons localised in the gap. A DX centre isn't ruled out.", "HSE06 often makes so wide a gap too narrow, by a few tenths of an eV or, in the widest, by over 2 eV, so levels may lie further from one edge or both than is given, and one just inside the true gap may be missed."], "on_the_method": {"known_error": "Twenty donors' levels were 0.13 eV from measured ones on average, but the eight deeper than 0.1 eV were 0.3 off and the worst 1.2."}}, "run_times": {"this_property": ["Our DFT code, r²SCAN single point (60 atoms, 16 k-points): 8 s on 16 vCPUs (AMD EPYC).", "Our DFT code, HSE06 single point with band energies (60 atoms, 12 k-points, bands at 3 k-points): 5.2 min on 32 vCPUs (Intel Xeon).", "Our DFT code, r²SCAN single point with band energies (60 atoms, 36 k-points, bands at 4 k-points): 39 s on 16 vCPUs (Intel Xeon).", "Our DFT code, r²SCAN DFPT Γ-point phonons, permittivity and Born charges with their ground state (60 atoms, 16 k-points, further k-points of its own for the field's response): 7.2 min on 16 vCPUs (Intel Xeon).", "pydefect, finite-size charge corrections, 17 runs: 2 to 3 s each on 4 vCPUs, summing to 36 s.", "Its runs, timed or not, include those on the perfect crystal, and the semilocal search for the defect's structures."]}}